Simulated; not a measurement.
{"formula": "Ca2Sn3", "space_group": "Cmce", "property": "orbital make-up of the electronic states", "method": {"name": "r²SCAN, with Löwdin's projections of the states", "program": "our DFT code", "known_error": "In our tests on 61 crystals, our DFT code and VASP agreed within 0.05 eV on a centre and 1 point on a share nine times in ten, but another choice of orbitals often changes a share by 10 to 60% of itself, and typically moves a centre by 0.1 eV, or by 0.3 for an early metal's d and 0.7 for a metal's p."}, "notes": ["Our DFT code projects the states on free atoms' orbitals, made orthogonal by Löwdin's method, and our own script averages over energy, so counts and shares are approximate.", "A shell's centre is the mean energy of the middle 80% of its filled states, over all its element's atoms, and its marks are the means around their 10% and 90% points. Its count includes its share of the bonds, so a formally empty shell has one too.", "Energies are from the Fermi level, and states are counted down to −17 eV. A shell may have gaps between its marks, so its centre is a mean and needn't be a level. Weight in a distant band can pull a mark far out, and the centre too.", "Densities of states are of both spins, and are converged to about 5%, except beside narrow peaks and in dips. Those at the Fermi level are averaged over about 0.1 eV, so beside a steep edge they take in its tail.", "The rest of the states lies in shells that aren't named, such as most elements' outer s, or in no orbital, as between the atoms. Most metals' empty p shells aren't projected on, so their neighbours' counts and shares take in part of that weight.", "The empty d shell of Ca is projected on for the shares, and not for the counts.", "The d shell of Ca is wide enough to take in part of the neighbours' states, so its weight at the Fermi level can be too high.", "These states are calculated without spin–orbit coupling, which would split Sn 5p."], "structure": {"cell": {"a": 6.63, "b": 10.609, "c": 8.406}, "sites": [["Ca", "8f", 0, 0.1503, 0.3958], ["Sn", "4a", 0, 0, 0], ["Sn", "8e", 0.25, 0.3868, 0.25]], "relaxed_in": "r²SCAN", "starting_structure": "a calculated one from the Alexandria database"}, "values": {"filled_shells": {"Sn 5s": {"electrons_per_atom": 1.6, "centre_eV": -7.2, "lower_mark_eV": -9.8, "upper_mark_eV": -2.7}, "Sn 5p": {"electrons_per_atom": 3.2, "centre_eV": -2.53, "lower_mark_eV": -6.9, "upper_mark_eV": -0.5}}, "states_at_the_fermi_level_per_eV_per_atom": 0.44, "mean_states_per_eV_per_atom_in_ranges_from_the_fermi_level": {"−1.5 to 0 eV": 0.51, "−0.3 to 0 eV": 0.43, "0 to 0.3 eV": 0.49, "0 to 1.5 eV": 0.42}, "shares_at_the_fermi_level_percent": {"Sn 5p": 57, "Ca 3d": 30, "Sn 5s": 7, "the rest": 6}, "states_at_the_fermi_level_per_eV_per_atom_of_its_element": {"Ca 3d": 0.33, "Sn 5s": 0.055, "Sn 5p": 0.42}}, "ground_state": {"method": "r²SCAN", "program": "our DFT code", "energy_above_hull_meV_per_atom": 137, "magnetic_order": "none"}, "notes_on_the_results": {"notes": ["Within 1.5 eV of the Fermi level the density of states, per eV and atom and averaged over about 0.1 eV, is highest (0.61) at the lower end of that range. Within 1.5 eV of the Fermi level it is lowest (0.32) at +1.20 eV.", "The remaining notes are on the crystal's structure and ground state.", "Another structure of this formula, one from Alexandria in space group P4/mbm, lies 84 meV per atom below the crystal."]}, "run_times": {"this_property": ["Our DFT code, r²SCAN single point with density of states, 2 runs (10 atoms, 245 k-points, 1,152-point k-mesh for the density of states): 19 to 70 s each on 16 vCPUs.", "Of these, the runs added for the analysis of the shells (methods run: r²SCAN) used 19 vCPU-minutes.", "Of these, the runs added for the analysis of the Fermi level (methods run: r²SCAN) used 5.1 vCPU-minutes.", "A calculation may also rest on runs that weren't added for it."]}}